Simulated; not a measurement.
{"series": "XPS shifts: perfect cells of amorphous In–Ga–Zn oxide (In:Ga:Zn = 4:2:3)", "what_changes": "the cell, or the atom", "about": "These values are gathered from the members' own records, and the series may have further members that aren't given here. A pair of members is compared in the methods that have both. The methods disagree on it if two put it in opposite orders, each by more than any stated margin, and it's otherwise too close to tell if one is within that margin. Signs are counted likewise. A percentage is null where the mean size is within the margin. Agreement between methods doesn't show that they're right.", "quantities": [{"quantity": "the binding energy of O 1s less In 3d's, less the same in crystalline In₂O₃, in eV", "methods_and_checks": ["Plane-wave PAW DFT in VASP 6.6.1, with the potentials In_d, Ga_d_GW, Zn, O and H, at 450 eV, in a periodic amorphous cell of about 72 metal atoms, made self-consistent at the one k-point (¼, ¼, ¼). Each run begins with a rough one in PBEsol, which in a charged cell gives a BRMIX warning, as it starts from neutral atoms. Every run is a single point at a structure that r²SCAN relaxed in our DFT code, in a cell that a learned potential had quenched. r²SCAN and LAK are meta-GGAs, and HSE06 is a screened hybrid. A shift is a core electron's binding energy, as XPS sees it, less its element's mean in the perfect cell. An initial-state shift has no hole, and is that of the depth of r²SCAN's 1s level, for the metals too. A shift with the hole comes from the cost in total energy of taking an electron from one atom's O 1s, In 3d, Ga 2p or Zn 2p shell and out of the cell, while the valence electrons relax, without spin, and the atoms and the other core electrons are held. That cost less the 1s level's depth is set against its mean over eight O, or two atoms of that metal, drawn at random from the perfect cell, and the difference is added to the initial-state shift. So a cell's drawn atoms of one element have the same mean shift in every method, and the methods' agreement on the metals is partly by construction. The crystals were relaxed in r²SCAN in VASP, and then run likewise. In, Ga and Zn count as bonded to O within 2.65, 2.35 and 2.5 Å, and to H within 2.45, 2.2 and 2.25, and H to O within 1.3. An initial-state shift can have the wrong sign beside a defect: in our first 450 or so defects, r²SCAN's hole added 0.4 to 1.0 eV at a hydroxyl, and took 0.3 to 1.0 eV from a metal with trapped electrons, 0.2 ± 0.1 from a hydride's metal and 0.1 ± 0.2 from an O beside a vacancy. Beside a charged defect that was alone, with no free carriers, the shifts would be roughly 0.2 eV higher for each positive charge and lower for each negative one, which can be 100% of them, and that isn't added. The few drawn atoms leave the zero of the shifts with a hole unsure by about 0.04 eV, or 8% of a shift of 0.5 eV. In five defects' cells, a cutoff of 600 eV or four k-points moved r²SCAN's shifts by at most 0.01 eV, or 2% of their mean size. Between gases, such shifts were within about 5% of those of PySCF with all electrons, though each metal had only two or three gases. No larger cell was tried, and no second code has repeated a film. Against hydroxyls' measured O 1s shifts in eight crystalline hydroxides and oxyhydroxides, r²SCAN's were 14% (0.16 eV) off on average, mostly too small, which passes our bar of 25%. LAK's and HSE06's were 12% off. In amorphous InGaZnO₄, ZnGa₂O₄ and ZnAl₂O₄, seven separations of O 1s from a metal's line, less the same in that metal's own oxide, were 92% (0.23 eV) off in r²SCAN, which misses that bar, though the sources themselves scatter by 0.1 to 0.3 eV. The shifts of metal–metal bonds in GaSe and InSe had the right sign and were 33% too small, but are too few for a test. No shift at a vacancy or a hydride was checked."], "members": [{"member": "cell 1", "r²SCAN": -0.02, "LAK": -0.04, "HSE06": -0.04}, {"member": "cell 2", "r²SCAN": 0.09, "LAK": 0.07, "HSE06": 0.07}, {"member": "cell 3", "r²SCAN": 0.15, "LAK": 0.16, "HSE06": 0.14}, {"member": "cell 4", "r²SCAN": 0.1, "LAK": 0.08, "HSE06": 0.07}, {"member": "cell 5", "r²SCAN": 0.11, "LAK": 0.1, "HSE06": 0.09}, {"member": "cell 6", "r²SCAN": 0.11, "LAK": 0.1, "HSE06": 0.07}], "agreement": {"margin": 0.05, "all methods": {"on_each_member's_sign": {"agree": 5, "disagree": 0, "too_close_to_tell": 1}, "on_each_pair's_order": {"agree": 6, "disagree": 0, "too_close_to_tell": 9}}, "LAK against r²SCAN": {"on_each_member's_sign": {"agree": 5, "disagree": 0, "too_close_to_tell": 1}, "on_each_pair's_order": {"agree": 6, "disagree": 0, "too_close_to_tell": 9}, "mean_difference": -0.0117, "mean_absolute_difference_as_percent_of_the_mean_size": 15.5, "mean_absolute_difference_in_changes_between_members_as_percent_of_their_mean_size": 20.7}, "HSE06 against r²SCAN": {"on_each_member's_sign": {"agree": 5, "disagree": 0, "too_close_to_tell": 1}, "on_each_pair's_order": {"agree": 6, "disagree": 0, "too_close_to_tell": 9}, "mean_difference": -0.0233, "mean_absolute_difference_as_percent_of_the_mean_size": 24.1, "mean_absolute_difference_in_changes_between_members_as_percent_of_their_mean_size": 19.6}}}, {"quantity": "the binding energy of O 1s less Ga 2p's, less the same in crystalline β-Ga₂O₃, in eV", "methods_and_checks": ["Plane-wave PAW DFT in VASP 6.6.1, with the potentials In_d, Ga_d_GW, Zn, O and H, at 450 eV, in a periodic amorphous cell of about 72 metal atoms, made self-consistent at the one k-point (¼, ¼, ¼). Each run begins with a rough one in PBEsol, which in a charged cell gives a BRMIX warning, as it starts from neutral atoms. Every run is a single point at a structure that r²SCAN relaxed in our DFT code, in a cell that a learned potential had quenched. r²SCAN and LAK are meta-GGAs, and HSE06 is a screened hybrid. A shift is a core electron's binding energy, as XPS sees it, less its element's mean in the perfect cell. An initial-state shift has no hole, and is that of the depth of r²SCAN's 1s level, for the metals too. A shift with the hole comes from the cost in total energy of taking an electron from one atom's O 1s, In 3d, Ga 2p or Zn 2p shell and out of the cell, while the valence electrons relax, without spin, and the atoms and the other core electrons are held. That cost less the 1s level's depth is set against its mean over eight O, or two atoms of that metal, drawn at random from the perfect cell, and the difference is added to the initial-state shift. So a cell's drawn atoms of one element have the same mean shift in every method, and the methods' agreement on the metals is partly by construction. The crystals were relaxed in r²SCAN in VASP, and then run likewise. In, Ga and Zn count as bonded to O within 2.65, 2.35 and 2.5 Å, and to H within 2.45, 2.2 and 2.25, and H to O within 1.3. An initial-state shift can have the wrong sign beside a defect: in our first 450 or so defects, r²SCAN's hole added 0.4 to 1.0 eV at a hydroxyl, and took 0.3 to 1.0 eV from a metal with trapped electrons, 0.2 ± 0.1 from a hydride's metal and 0.1 ± 0.2 from an O beside a vacancy. Beside a charged defect that was alone, with no free carriers, the shifts would be roughly 0.2 eV higher for each positive charge and lower for each negative one, which can be 100% of them, and that isn't added. The few drawn atoms leave the zero of the shifts with a hole unsure by about 0.04 eV, or 8% of a shift of 0.5 eV. In five defects' cells, a cutoff of 600 eV or four k-points moved r²SCAN's shifts by at most 0.01 eV, or 2% of their mean size. Between gases, such shifts were within about 5% of those of PySCF with all electrons, though each metal had only two or three gases. No larger cell was tried, and no second code has repeated a film. Against hydroxyls' measured O 1s shifts in eight crystalline hydroxides and oxyhydroxides, r²SCAN's were 14% (0.16 eV) off on average, mostly too small, which passes our bar of 25%. LAK's and HSE06's were 12% off. In amorphous InGaZnO₄, ZnGa₂O₄ and ZnAl₂O₄, seven separations of O 1s from a metal's line, less the same in that metal's own oxide, were 92% (0.23 eV) off in r²SCAN, which misses that bar, though the sources themselves scatter by 0.1 to 0.3 eV. The shifts of metal–metal bonds in GaSe and InSe had the right sign and were 33% too small, but are too few for a test. No shift at a vacancy or a hydride was checked."], "members": [{"member": "cell 1", "r²SCAN": -0.37, "LAK": -0.35, "HSE06": -0.38}, {"member": "cell 2", "r²SCAN": -0.37, "LAK": -0.35, "HSE06": -0.39}, {"member": "cell 3", "r²SCAN": -0.22, "LAK": -0.19, "HSE06": -0.21}, {"member": "cell 4", "r²SCAN": -0.34, "LAK": -0.34, "HSE06": -0.34}, {"member": "cell 5", "r²SCAN": -0.31, "LAK": -0.29, "HSE06": -0.3}, {"member": "cell 6", "r²SCAN": -0.28, "LAK": -0.24, "HSE06": -0.29}], "agreement": {"margin": 0.05, "all methods": {"on_each_member's_sign": {"agree": 6, "disagree": 0}, "on_each_pair's_order": {"agree": 8, "disagree": 0, "too_close_to_tell": 7}}, "LAK against r²SCAN": {"on_each_member's_sign": {"agree": 6, "disagree": 0}, "on_each_pair's_order": {"agree": 9, "disagree": 0, "too_close_to_tell": 6}, "mean_difference": 0.0217, "mean_absolute_difference_as_percent_of_the_mean_size": 6.9, "mean_absolute_difference_in_changes_between_members_as_percent_of_their_mean_size": 21.9}, "HSE06 against r²SCAN": {"on_each_member's_sign": {"agree": 6, "disagree": 0}, "on_each_pair's_order": {"agree": 9, "disagree": 0, "too_close_to_tell": 6}, "mean_difference": -0.00333, "mean_absolute_difference_as_percent_of_the_mean_size": 3.2, "mean_absolute_difference_in_changes_between_members_as_percent_of_their_mean_size": 21.0}}}, {"quantity": "the binding energy of O 1s less Zn 2p's, less the same in crystalline ZnO, in eV", "methods_and_checks": ["Plane-wave PAW DFT in VASP 6.6.1, with the potentials In_d, Ga_d_GW, Zn, O and H, at 450 eV, in a periodic amorphous cell of about 72 metal atoms, made self-consistent at the one k-point (¼, ¼, ¼). Each run begins with a rough one in PBEsol, which in a charged cell gives a BRMIX warning, as it starts from neutral atoms. Every run is a single point at a structure that r²SCAN relaxed in our DFT code, in a cell that a learned potential had quenched. r²SCAN and LAK are meta-GGAs, and HSE06 is a screened hybrid. A shift is a core electron's binding energy, as XPS sees it, less its element's mean in the perfect cell. An initial-state shift has no hole, and is that of the depth of r²SCAN's 1s level, for the metals too. A shift with the hole comes from the cost in total energy of taking an electron from one atom's O 1s, In 3d, Ga 2p or Zn 2p shell and out of the cell, while the valence electrons relax, without spin, and the atoms and the other core electrons are held. That cost less the 1s level's depth is set against its mean over eight O, or two atoms of that metal, drawn at random from the perfect cell, and the difference is added to the initial-state shift. So a cell's drawn atoms of one element have the same mean shift in every method, and the methods' agreement on the metals is partly by construction. The crystals were relaxed in r²SCAN in VASP, and then run likewise. In, Ga and Zn count as bonded to O within 2.65, 2.35 and 2.5 Å, and to H within 2.45, 2.2 and 2.25, and H to O within 1.3. An initial-state shift can have the wrong sign beside a defect: in our first 450 or so defects, r²SCAN's hole added 0.4 to 1.0 eV at a hydroxyl, and took 0.3 to 1.0 eV from a metal with trapped electrons, 0.2 ± 0.1 from a hydride's metal and 0.1 ± 0.2 from an O beside a vacancy. Beside a charged defect that was alone, with no free carriers, the shifts would be roughly 0.2 eV higher for each positive charge and lower for each negative one, which can be 100% of them, and that isn't added. The few drawn atoms leave the zero of the shifts with a hole unsure by about 0.04 eV, or 8% of a shift of 0.5 eV. In five defects' cells, a cutoff of 600 eV or four k-points moved r²SCAN's shifts by at most 0.01 eV, or 2% of their mean size. Between gases, such shifts were within about 5% of those of PySCF with all electrons, though each metal had only two or three gases. No larger cell was tried, and no second code has repeated a film. Against hydroxyls' measured O 1s shifts in eight crystalline hydroxides and oxyhydroxides, r²SCAN's were 14% (0.16 eV) off on average, mostly too small, which passes our bar of 25%. LAK's and HSE06's were 12% off. In amorphous InGaZnO₄, ZnGa₂O₄ and ZnAl₂O₄, seven separations of O 1s from a metal's line, less the same in that metal's own oxide, were 92% (0.23 eV) off in r²SCAN, which misses that bar, though the sources themselves scatter by 0.1 to 0.3 eV. The shifts of metal–metal bonds in GaSe and InSe had the right sign and were 33% too small, but are too few for a test. No shift at a vacancy or a hydride was checked."], "members": [{"member": "cell 1", "r²SCAN": -0.28, "LAK": -0.25, "HSE06": -0.25}, {"member": "cell 2", "r²SCAN": -0.36, "LAK": -0.35, "HSE06": -0.33}, {"member": "cell 3", "r²SCAN": -0.24, "LAK": -0.19, "HSE06": -0.17}, {"member": "cell 4", "r²SCAN": -0.36, "LAK": -0.34, "HSE06": -0.33}, {"member": "cell 5", "r²SCAN": -0.39, "LAK": -0.39, "HSE06": -0.37}, {"member": "cell 6", "r²SCAN": -0.25, "LAK": -0.21, "HSE06": -0.2}], "agreement": {"margin": 0.05, "all methods": {"on_each_member's_sign": {"agree": 6, "disagree": 0}, "on_each_pair's_order": {"agree": 9, "disagree": 0, "too_close_to_tell": 6}}, "LAK against r²SCAN": {"on_each_member's_sign": {"agree": 6, "disagree": 0}, "on_each_pair's_order": {"agree": 9, "disagree": 0, "too_close_to_tell": 6}, "mean_difference": 0.025, "mean_absolute_difference_as_percent_of_the_mean_size": 8.0, "mean_absolute_difference_in_changes_between_members_as_percent_of_their_mean_size": 30.2}, "HSE06 against r²SCAN": {"on_each_member's_sign": {"agree": 6, "disagree": 0}, "on_each_pair's_order": {"agree": 9, "disagree": 0, "too_close_to_tell": 6}, "mean_difference": 0.0383, "mean_absolute_difference_as_percent_of_the_mean_size": 12.2, "mean_absolute_difference_in_changes_between_members_as_percent_of_their_mean_size": 26.7}}}, {"quantity": "the Ga 2p shift of an atom drawn at random, with the hole, in eV", "methods_and_checks": ["Plane-wave PAW DFT in VASP 6.6.1, with the potentials In_d, Ga_d_GW, Zn, O and H, at 450 eV, in a periodic amorphous cell of about 72 metal atoms, made self-consistent at the one k-point (¼, ¼, ¼). Each run begins with a rough one in PBEsol, which in a charged cell gives a BRMIX warning, as it starts from neutral atoms. Every run is a single point at a structure that r²SCAN relaxed in our DFT code, in a cell that a learned potential had quenched. r²SCAN and LAK are meta-GGAs, and HSE06 is a screened hybrid. A shift is a core electron's binding energy, as XPS sees it, less its element's mean in the perfect cell. An initial-state shift has no hole, and is that of the depth of r²SCAN's 1s level, for the metals too. A shift with the hole comes from the cost in total energy of taking an electron from one atom's O 1s, In 3d, Ga 2p or Zn 2p shell and out of the cell, while the valence electrons relax, without spin, and the atoms and the other core electrons are held. That cost less the 1s level's depth is set against its mean over eight O, or two atoms of that metal, drawn at random from the perfect cell, and the difference is added to the initial-state shift. So a cell's drawn atoms of one element have the same mean shift in every method, and the methods' agreement on the metals is partly by construction. The crystals were relaxed in r²SCAN in VASP, and then run likewise. In, Ga and Zn count as bonded to O within 2.65, 2.35 and 2.5 Å, and to H within 2.45, 2.2 and 2.25, and H to O within 1.3. An initial-state shift can have the wrong sign beside a defect: in our first 450 or so defects, r²SCAN's hole added 0.4 to 1.0 eV at a hydroxyl, and took 0.3 to 1.0 eV from a metal with trapped electrons, 0.2 ± 0.1 from a hydride's metal and 0.1 ± 0.2 from an O beside a vacancy. Beside a charged defect that was alone, with no free carriers, the shifts would be roughly 0.2 eV higher for each positive charge and lower for each negative one, which can be 100% of them, and that isn't added. The few drawn atoms leave the zero of the shifts with a hole unsure by about 0.04 eV, or 8% of a shift of 0.5 eV. In five defects' cells, a cutoff of 600 eV or four k-points moved r²SCAN's shifts by at most 0.01 eV, or 2% of their mean size. Between gases, such shifts were within about 5% of those of PySCF with all electrons, though each metal had only two or three gases. No larger cell was tried, and no second code has repeated a film. Against hydroxyls' measured O 1s shifts in eight crystalline hydroxides and oxyhydroxides, r²SCAN's were 14% (0.16 eV) off on average, mostly too small, which passes our bar of 25%. LAK's and HSE06's were 12% off. In amorphous InGaZnO₄, ZnGa₂O₄ and ZnAl₂O₄, seven separations of O 1s from a metal's line, less the same in that metal's own oxide, were 92% (0.23 eV) off in r²SCAN, which misses that bar, though the sources themselves scatter by 0.1 to 0.3 eV. The shifts of metal–metal bonds in GaSe and InSe had the right sign and were 33% too small, but are too few for a test. No shift at a vacancy or a hydride was checked."], "members": [{"member": "cell 1, Ga 45 (4 O)", "r²SCAN": -0.33, "LAK": -0.34, "HSE06": -0.33}, {"member": "cell 1, Ga 46 (4 O)", "r²SCAN": 0.13, "LAK": 0.14, "HSE06": 0.13}, {"member": "cell 2, Ga 34 (4 O)", "r²SCAN": 0.04, "LAK": 0.02, "HSE06": 0.05}, {"member": "cell 2, Ga 46 (5 O)", "r²SCAN": 0.07, "LAK": 0.09, "HSE06": 0.07}, {"member": "cell 3, Ga 33 (4 O)", "r²SCAN": -0.2, "LAK": -0.22, "HSE06": -0.2}, {"member": "cell 3, Ga 47 (4 O)", "r²SCAN": -0.08, "LAK": -0.05, "HSE06": -0.07}, {"member": "cell 4, Ga 45 (4 O)", "r²SCAN": -0.11, "LAK": -0.13, "HSE06": -0.1}, {"member": "cell 4, Ga 46 (5 O)", "r²SCAN": -0.4, "LAK": -0.37, "HSE06": -0.4}, {"member": "cell 5, Ga 34 (4 O)", "r²SCAN": -0.59, "LAK": -0.63, "HSE06": -0.61}, {"member": "cell 5, Ga 35 (5 O)", "r²SCAN": 0.28, "LAK": 0.32, "HSE06": 0.3}, {"member": "cell 6, Ga 35 (4 O)", "r²SCAN": 0.11, "LAK": 0.11, "HSE06": 0.1}, {"member": "cell 6, Ga 36 (4 O)", "r²SCAN": 0.12, "LAK": 0.12, "HSE06": 0.13}], "agreement": {"margin": 0.05, "all methods": {"on_each_member's_sign": {"agree": 10, "disagree": 0, "too_close_to_tell": 2}, "on_each_pair's_order": {"agree": 56, "disagree": 0, "too_close_to_tell": 10}}, "LAK against r²SCAN": {"on_each_member's_sign": {"agree": 10, "disagree": 0, "too_close_to_tell": 2}, "on_each_pair's_order": {"agree": 57, "disagree": 0, "too_close_to_tell": 9}, "mean_difference": 0.00167, "mean_absolute_difference_as_percent_of_the_mean_size": 9.8, "mean_absolute_difference_in_changes_between_members_as_percent_of_their_mean_size": 9.8}, "HSE06 against r²SCAN": {"on_each_member's_sign": {"agree": 11, "disagree": 0, "too_close_to_tell": 1}, "on_each_pair's_order": {"agree": 58, "disagree": 0, "too_close_to_tell": 8}, "mean_difference": 0.0025, "mean_absolute_difference_as_percent_of_the_mean_size": 3.7, "mean_absolute_difference_in_changes_between_members_as_percent_of_their_mean_size": 3.9}}}, {"quantity": "the In 3d shift of an atom drawn at random, with the hole, in eV", "methods_and_checks": ["Plane-wave PAW DFT in VASP 6.6.1, with the potentials In_d, Ga_d_GW, Zn, O and H, at 450 eV, in a periodic amorphous cell of about 72 metal atoms, made self-consistent at the one k-point (¼, ¼, ¼). Each run begins with a rough one in PBEsol, which in a charged cell gives a BRMIX warning, as it starts from neutral atoms. Every run is a single point at a structure that r²SCAN relaxed in our DFT code, in a cell that a learned potential had quenched. r²SCAN and LAK are meta-GGAs, and HSE06 is a screened hybrid. A shift is a core electron's binding energy, as XPS sees it, less its element's mean in the perfect cell. An initial-state shift has no hole, and is that of the depth of r²SCAN's 1s level, for the metals too. A shift with the hole comes from the cost in total energy of taking an electron from one atom's O 1s, In 3d, Ga 2p or Zn 2p shell and out of the cell, while the valence electrons relax, without spin, and the atoms and the other core electrons are held. That cost less the 1s level's depth is set against its mean over eight O, or two atoms of that metal, drawn at random from the perfect cell, and the difference is added to the initial-state shift. So a cell's drawn atoms of one element have the same mean shift in every method, and the methods' agreement on the metals is partly by construction. The crystals were relaxed in r²SCAN in VASP, and then run likewise. In, Ga and Zn count as bonded to O within 2.65, 2.35 and 2.5 Å, and to H within 2.45, 2.2 and 2.25, and H to O within 1.3. An initial-state shift can have the wrong sign beside a defect: in our first 450 or so defects, r²SCAN's hole added 0.4 to 1.0 eV at a hydroxyl, and took 0.3 to 1.0 eV from a metal with trapped electrons, 0.2 ± 0.1 from a hydride's metal and 0.1 ± 0.2 from an O beside a vacancy. Beside a charged defect that was alone, with no free carriers, the shifts would be roughly 0.2 eV higher for each positive charge and lower for each negative one, which can be 100% of them, and that isn't added. The few drawn atoms leave the zero of the shifts with a hole unsure by about 0.04 eV, or 8% of a shift of 0.5 eV. In five defects' cells, a cutoff of 600 eV or four k-points moved r²SCAN's shifts by at most 0.01 eV, or 2% of their mean size. Between gases, such shifts were within about 5% of those of PySCF with all electrons, though each metal had only two or three gases. No larger cell was tried, and no second code has repeated a film. Against hydroxyls' measured O 1s shifts in eight crystalline hydroxides and oxyhydroxides, r²SCAN's were 14% (0.16 eV) off on average, mostly too small, which passes our bar of 25%. LAK's and HSE06's were 12% off. In amorphous InGaZnO₄, ZnGa₂O₄ and ZnAl₂O₄, seven separations of O 1s from a metal's line, less the same in that metal's own oxide, were 92% (0.23 eV) off in r²SCAN, which misses that bar, though the sources themselves scatter by 0.1 to 0.3 eV. The shifts of metal–metal bonds in GaSe and InSe had the right sign and were 33% too small, but are too few for a test. No shift at a vacancy or a hydride was checked."], "members": [{"member": "cell 1, In 10 (5 O)", "r²SCAN": 0.22, "LAK": 0.24, "HSE06": 0.24}, {"member": "cell 1, In 5 (6 O)", "r²SCAN": -0.48, "LAK": -0.5, "HSE06": -0.5}, {"member": "cell 2, In 12 (6 O)", "r²SCAN": -0.21, "LAK": -0.21, "HSE06": -0.21}, {"member": "cell 2, In 20 (6 O)", "r²SCAN": 0.2, "LAK": 0.21, "HSE06": 0.21}, {"member": "cell 3, In 13 (6 O)", "r²SCAN": -0.41, "LAK": -0.42, "HSE06": -0.43}, {"member": "cell 3, In 7 (5 O)", "r²SCAN": -0.01, "LAK": 0.0, "HSE06": 0.01}, {"member": "cell 4, In 2 (5 O)", "r²SCAN": -0.02, "LAK": -0.03, "HSE06": 0.0}, {"member": "cell 4, In 31 (6 O)", "r²SCAN": 0.01, "LAK": 0.02, "HSE06": -0.01}, {"member": "cell 5, In 15 (6 O)", "r²SCAN": -0.09, "LAK": -0.1, "HSE06": -0.1}, {"member": "cell 5, In 18 (5 O)", "r²SCAN": 0.12, "LAK": 0.13, "HSE06": 0.13}, {"member": "cell 6, In 16 (6 O)", "r²SCAN": 0.31, "LAK": 0.34, "HSE06": 0.3}, {"member": "cell 6, In 28 (5 O)", "r²SCAN": 0.17, "LAK": 0.14, "HSE06": 0.18}], "agreement": {"margin": 0.05, "all methods": {"on_each_member's_sign": {"agree": 9, "disagree": 0, "too_close_to_tell": 3}, "on_each_pair's_order": {"agree": 59, "disagree": 0, "too_close_to_tell": 7}}, "LAK against r²SCAN": {"on_each_member's_sign": {"agree": 9, "disagree": 0, "too_close_to_tell": 3}, "on_each_pair's_order": {"agree": 59, "disagree": 0, "too_close_to_tell": 7}, "mean_difference": 0.000833, "mean_absolute_difference_as_percent_of_the_mean_size": 7.6, "mean_absolute_difference_in_changes_between_members_as_percent_of_their_mean_size": 7.0}, "HSE06 against r²SCAN": {"on_each_member's_sign": {"agree": 9, "disagree": 0, "too_close_to_tell": 3}, "on_each_pair's_order": {"agree": 59, "disagree": 0, "too_close_to_tell": 7}, "mean_difference": 0.000833, "mean_absolute_difference_as_percent_of_the_mean_size": 7.6, "mean_absolute_difference_in_changes_between_members_as_percent_of_their_mean_size": 6.6}}}, {"quantity": "the O 1s shift of an atom drawn at random, with the hole, in eV", "methods_and_checks": ["Plane-wave PAW DFT in VASP 6.6.1, with the potentials In_d, Ga_d_GW, Zn, O and H, at 450 eV, in a periodic amorphous cell of about 72 metal atoms, made self-consistent at the one k-point (¼, ¼, ¼). Each run begins with a rough one in PBEsol, which in a charged cell gives a BRMIX warning, as it starts from neutral atoms. Every run is a single point at a structure that r²SCAN relaxed in our DFT code, in a cell that a learned potential had quenched. r²SCAN and LAK are meta-GGAs, and HSE06 is a screened hybrid. A shift is a core electron's binding energy, as XPS sees it, less its element's mean in the perfect cell. An initial-state shift has no hole, and is that of the depth of r²SCAN's 1s level, for the metals too. A shift with the hole comes from the cost in total energy of taking an electron from one atom's O 1s, In 3d, Ga 2p or Zn 2p shell and out of the cell, while the valence electrons relax, without spin, and the atoms and the other core electrons are held. That cost less the 1s level's depth is set against its mean over eight O, or two atoms of that metal, drawn at random from the perfect cell, and the difference is added to the initial-state shift. So a cell's drawn atoms of one element have the same mean shift in every method, and the methods' agreement on the metals is partly by construction. The crystals were relaxed in r²SCAN in VASP, and then run likewise. In, Ga and Zn count as bonded to O within 2.65, 2.35 and 2.5 Å, and to H within 2.45, 2.2 and 2.25, and H to O within 1.3. An initial-state shift can have the wrong sign beside a defect: in our first 450 or so defects, r²SCAN's hole added 0.4 to 1.0 eV at a hydroxyl, and took 0.3 to 1.0 eV from a metal with trapped electrons, 0.2 ± 0.1 from a hydride's metal and 0.1 ± 0.2 from an O beside a vacancy. Beside a charged defect that was alone, with no free carriers, the shifts would be roughly 0.2 eV higher for each positive charge and lower for each negative one, which can be 100% of them, and that isn't added. The few drawn atoms leave the zero of the shifts with a hole unsure by about 0.04 eV, or 8% of a shift of 0.5 eV. In five defects' cells, a cutoff of 600 eV or four k-points moved r²SCAN's shifts by at most 0.01 eV, or 2% of their mean size. Between gases, such shifts were within about 5% of those of PySCF with all electrons, though each metal had only two or three gases. No larger cell was tried, and no second code has repeated a film. Against hydroxyls' measured O 1s shifts in eight crystalline hydroxides and oxyhydroxides, r²SCAN's were 14% (0.16 eV) off on average, mostly too small, which passes our bar of 25%. LAK's and HSE06's were 12% off. In amorphous InGaZnO₄, ZnGa₂O₄ and ZnAl₂O₄, seven separations of O 1s from a metal's line, less the same in that metal's own oxide, were 92% (0.23 eV) off in r²SCAN, which misses that bar, though the sources themselves scatter by 0.1 to 0.3 eV. The shifts of metal–metal bonds in GaSe and InSe had the right sign and were 33% too small, but are too few for a test. No shift at a vacancy or a hydride was checked."], "members": [{"member": "cell 1, O 106 (In2Zn)", "r²SCAN": -0.02, "LAK": 0.0, "HSE06": -0.01}, {"member": "cell 1, O 114 (In2Zn2)", "r²SCAN": -0.66, "LAK": -0.7, "HSE06": -0.69}, {"member": "cell 1, O 127 (InZn2)", "r²SCAN": -0.63, "LAK": -0.64, "HSE06": -0.67}, {"member": "cell 1, O 142 (InGa2Zn)", "r²SCAN": 0.37, "LAK": 0.36, "HSE06": 0.38}, {"member": "cell 1, O 143 (In3Zn)", "r²SCAN": 0.08, "LAK": 0.08, "HSE06": 0.11}, {"member": "cell 1, O 159 (In2Ga2)", "r²SCAN": 0.03, "LAK": 0.03, "HSE06": 0.05}, {"member": "cell 1, O 96 (In2Zn)", "r²SCAN": 0.16, "LAK": 0.18, "HSE06": 0.16}, {"member": "cell 1, O 99 (InGa2)", "r²SCAN": -0.37, "LAK": -0.35, "HSE06": -0.38}, {"member": "cell 2, O 113 (In3)", "r²SCAN": -0.36, "LAK": -0.36, "HSE06": -0.34}, {"member": "cell 2, O 124 (In2GaZn)", "r²SCAN": -0.35, "LAK": -0.35, "HSE06": -0.35}, {"member": "cell 2, O 133 (InGaZn)", "r²SCAN": 0.11, "LAK": 0.12, "HSE06": 0.13}, {"member": "cell 2, O 142 (InGaZn)", "r²SCAN": -0.02, "LAK": -0.02, "HSE06": -0.04}, {"member": "cell 2, O 149 (In4)", "r²SCAN": -0.58, "LAK": -0.6, "HSE06": -0.57}, {"member": "cell 2, O 81 (In2Zn)", "r²SCAN": -0.5, "LAK": -0.51, "HSE06": -0.53}, {"member": "cell 2, O 87 (In2Ga)", "r²SCAN": -0.27, "LAK": -0.25, "HSE06": -0.27}, {"member": "cell 2, O 90 (InGaZn)", "r²SCAN": 0.3, "LAK": 0.3, "HSE06": 0.31}, {"member": "cell 3, O 104 (InGaZn)", "r²SCAN": -0.27, "LAK": -0.28, "HSE06": -0.3}, {"member": "cell 3, O 107 (InGa2)", "r²SCAN": -0.19, "LAK": -0.21, "HSE06": -0.2}, {"member": "cell 3, O 121 (In2GaZn)", "r²SCAN": 0.06, "LAK": 0.08, "HSE06": 0.07}, {"member": "cell 3, O 124 (In3)", "r²SCAN": -0.73, "LAK": -0.74, "HSE06": -0.75}, {"member": "cell 3, O 139 (InGa2)", "r²SCAN": 0.26, "LAK": 0.26, "HSE06": 0.27}, {"member": "cell 3, O 142 (InGa2)", "r²SCAN": 0.35, "LAK": 0.36, "HSE06": 0.35}, {"member": "cell 3, O 79 (Ga2Zn)", "r²SCAN": 0.63, "LAK": 0.65, "HSE06": 0.63}, {"member": "cell 3, O 96 (In3Zn)", "r²SCAN": -0.1, "LAK": -0.11, "HSE06": -0.08}, {"member": "cell 4, O 104 (InZn3)", "r²SCAN": -0.66, "LAK": -0.69, "HSE06": -0.7}, {"member": "cell 4, O 116 (InGaZn)", "r²SCAN": -0.23, "LAK": -0.21, "HSE06": -0.24}, {"member": "cell 4, O 119 (In3Zn)", "r²SCAN": -0.44, "LAK": -0.44, "HSE06": -0.46}, {"member": "cell 4, O 123 (InGaZn)", "r²SCAN": 0.04, "LAK": 0.03, "HSE06": 0.06}, {"member": "cell 4, O 139 (In2Ga)", "r²SCAN": 0.08, "LAK": 0.09, "HSE06": 0.11}, {"member": "cell 4, O 141 (In2GaZn)", "r²SCAN": -0.43, "LAK": -0.44, "HSE06": -0.44}, {"member": "cell 4, O 144 (Ga3)", "r²SCAN": 0.66, "LAK": 0.7, "HSE06": 0.69}, {"member": "cell 4, O 98 (InZn3)", "r²SCAN": 0.21, "LAK": 0.2, "HSE06": 0.22}, {"member": "cell 5, O 110 (InGaZn2)", "r²SCAN": 0.37, "LAK": 0.36, "HSE06": 0.38}, {"member": "cell 5, O 139 (In2Zn2)", "r²SCAN": -0.25, "LAK": -0.3, "HSE06": -0.26}, {"member": "cell 5, O 73 (In2Ga)", "r²SCAN": 0.22, "LAK": 0.24, "HSE06": 0.25}, {"member": "cell 5, O 75 (InGa2)", "r²SCAN": 0.25, "LAK": 0.29, "HSE06": 0.27}, {"member": "cell 5, O 76 (In2Zn2)", "r²SCAN": -0.24, "LAK": -0.25, "HSE06": -0.27}, {"member": "cell 5, O 81 (InGa2)", "r²SCAN": 0.22, "LAK": 0.23, "HSE06": 0.22}, {"member": "cell 5, O 88 (InGa2)", "r²SCAN": 0.1, "LAK": 0.11, "HSE06": 0.09}, {"member": "cell 5, O 90 (In3Zn)", "r²SCAN": -0.22, "LAK": -0.23, "HSE06": -0.22}, {"member": "cell 6, O 141 (In2Zn)", "r²SCAN": -0.36, "LAK": -0.36, "HSE06": -0.38}, {"member": "cell 6, O 150 (InGaZn)", "r²SCAN": 0.24, "LAK": 0.26, "HSE06": 0.24}, {"member": "cell 6, O 151 (Ga3Zn)", "r²SCAN": 0.41, "LAK": 0.4, "HSE06": 0.41}, {"member": "cell 6, O 160 (InGaZn)", "r²SCAN": -0.41, "LAK": -0.42, "HSE06": -0.43}, {"member": "cell 6, O 77 (In3Zn)", "r²SCAN": -0.14, "LAK": -0.15, "HSE06": -0.13}, {"member": "cell 6, O 80 (In2Ga)", "r²SCAN": -0.01, "LAK": 0.02, "HSE06": 0.01}, {"member": "cell 6, O 92 (InGa3)", "r²SCAN": 0.22, "LAK": 0.22, "HSE06": 0.24}, {"member": "cell 6, O 97 (InGaZn)", "r²SCAN": 0.18, "LAK": 0.18, "HSE06": 0.18}], "agreement": {"margin": 0.05, "all methods": {"on_each_member's_sign": {"agree": 43, "disagree": 0, "too_close_to_tell": 5}, "on_each_pair's_order": {"agree": 1011, "disagree": 0, "too_close_to_tell": 117}}, "LAK against r²SCAN": {"on_each_member's_sign": {"agree": 43, "disagree": 0, "too_close_to_tell": 5}, "on_each_pair's_order": {"agree": 1020, "disagree": 0, "too_close_to_tell": 108}, "mean_difference": 0.000625, "mean_absolute_difference_as_percent_of_the_mean_size": 4.6, "mean_absolute_difference_in_changes_between_members_as_percent_of_their_mean_size": 4.9}, "HSE06 against r²SCAN": {"on_each_member's_sign": {"agree": 43, "disagree": 0, "too_close_to_tell": 5}, "on_each_pair's_order": {"agree": 1021, "disagree": 0, "too_close_to_tell": 107}, "mean_difference": 0.000208, "mean_absolute_difference_as_percent_of_the_mean_size": 5.2, "mean_absolute_difference_in_changes_between_members_as_percent_of_their_mean_size": 5.4}}}, {"quantity": "the Zn 2p shift of an atom drawn at random, with the hole, in eV", "methods_and_checks": ["Plane-wave PAW DFT in VASP 6.6.1, with the potentials In_d, Ga_d_GW, Zn, O and H, at 450 eV, in a periodic amorphous cell of about 72 metal atoms, made self-consistent at the one k-point (¼, ¼, ¼). Each run begins with a rough one in PBEsol, which in a charged cell gives a BRMIX warning, as it starts from neutral atoms. Every run is a single point at a structure that r²SCAN relaxed in our DFT code, in a cell that a learned potential had quenched. r²SCAN and LAK are meta-GGAs, and HSE06 is a screened hybrid. A shift is a core electron's binding energy, as XPS sees it, less its element's mean in the perfect cell. An initial-state shift has no hole, and is that of the depth of r²SCAN's 1s level, for the metals too. A shift with the hole comes from the cost in total energy of taking an electron from one atom's O 1s, In 3d, Ga 2p or Zn 2p shell and out of the cell, while the valence electrons relax, without spin, and the atoms and the other core electrons are held. That cost less the 1s level's depth is set against its mean over eight O, or two atoms of that metal, drawn at random from the perfect cell, and the difference is added to the initial-state shift. So a cell's drawn atoms of one element have the same mean shift in every method, and the methods' agreement on the metals is partly by construction. The crystals were relaxed in r²SCAN in VASP, and then run likewise. In, Ga and Zn count as bonded to O within 2.65, 2.35 and 2.5 Å, and to H within 2.45, 2.2 and 2.25, and H to O within 1.3. An initial-state shift can have the wrong sign beside a defect: in our first 450 or so defects, r²SCAN's hole added 0.4 to 1.0 eV at a hydroxyl, and took 0.3 to 1.0 eV from a metal with trapped electrons, 0.2 ± 0.1 from a hydride's metal and 0.1 ± 0.2 from an O beside a vacancy. Beside a charged defect that was alone, with no free carriers, the shifts would be roughly 0.2 eV higher for each positive charge and lower for each negative one, which can be 100% of them, and that isn't added. The few drawn atoms leave the zero of the shifts with a hole unsure by about 0.04 eV, or 8% of a shift of 0.5 eV. In five defects' cells, a cutoff of 600 eV or four k-points moved r²SCAN's shifts by at most 0.01 eV, or 2% of their mean size. Between gases, such shifts were within about 5% of those of PySCF with all electrons, though each metal had only two or three gases. No larger cell was tried, and no second code has repeated a film. Against hydroxyls' measured O 1s shifts in eight crystalline hydroxides and oxyhydroxides, r²SCAN's were 14% (0.16 eV) off on average, mostly too small, which passes our bar of 25%. LAK's and HSE06's were 12% off. In amorphous InGaZnO₄, ZnGa₂O₄ and ZnAl₂O₄, seven separations of O 1s from a metal's line, less the same in that metal's own oxide, were 92% (0.23 eV) off in r²SCAN, which misses that bar, though the sources themselves scatter by 0.1 to 0.3 eV. The shifts of metal–metal bonds in GaSe and InSe had the right sign and were 33% too small, but are too few for a test. No shift at a vacancy or a hydride was checked."], "members": [{"member": "cell 1, Zn 52 (4 O)", "r²SCAN": 0.16, "LAK": 0.16, "HSE06": 0.15}, {"member": "cell 1, Zn 55 (3 O)", "r²SCAN": 0.82, "LAK": 0.82, "HSE06": 0.83}, {"member": "cell 2, Zn 51 (4 O)", "r²SCAN": 0.08, "LAK": 0.09, "HSE06": 0.08}, {"member": "cell 2, Zn 68 (4 O)", "r²SCAN": 0.24, "LAK": 0.24, "HSE06": 0.25}, {"member": "cell 3, Zn 49 (4 O)", "r²SCAN": -0.09, "LAK": -0.09, "HSE06": -0.1}, {"member": "cell 3, Zn 61 (4 O)", "r²SCAN": -0.36, "LAK": -0.36, "HSE06": -0.35}, {"member": "cell 4, Zn 55 (5 O)", "r²SCAN": -0.21, "LAK": -0.2, "HSE06": -0.23}, {"member": "cell 4, Zn 71 (4 O)", "r²SCAN": 0.28, "LAK": 0.26, "HSE06": 0.29}, {"member": "cell 5, Zn 50 (5 O)", "r²SCAN": -0.07, "LAK": -0.08, "HSE06": -0.11}, {"member": "cell 5, Zn 58 (4 O)", "r²SCAN": 0.71, "LAK": 0.72, "HSE06": 0.75}, {"member": "cell 6, Zn 61 (4 O)", "r²SCAN": -0.29, "LAK": -0.3, "HSE06": -0.31}, {"member": "cell 6, Zn 68 (4 O)", "r²SCAN": 0.24, "LAK": 0.25, "HSE06": 0.26}], "agreement": {"margin": 0.05, "all methods": {"on_each_member's_sign": {"agree": 12, "disagree": 0}, "on_each_pair's_order": {"agree": 61, "disagree": 0, "too_close_to_tell": 5}}, "LAK against r²SCAN": {"on_each_member's_sign": {"agree": 12, "disagree": 0}, "on_each_pair's_order": {"agree": 62, "disagree": 0, "too_close_to_tell": 4}, "mean_difference": 0.0, "mean_absolute_difference_as_percent_of_the_mean_size": 2.3, "mean_absolute_difference_in_changes_between_members_as_percent_of_their_mean_size": 2.5}, "HSE06 against r²SCAN": {"on_each_member's_sign": {"agree": 12, "disagree": 0}, "on_each_pair's_order": {"agree": 61, "disagree": 0, "too_close_to_tell": 5}, "mean_difference": 0.0, "mean_absolute_difference_as_percent_of_the_mean_size": 5.6, "mean_absolute_difference_in_changes_between_members_as_percent_of_their_mean_size": 5.8}}}]}